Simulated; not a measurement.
{"formula": "ZrNiSi2", "space_group": "Cmcm", "property": "relaxed structure and formation energy", "method": {"name": "r²SCAN", "program": "dft", "known_error": "On alloys and other crystals with few anions or none in our tests, it missed measured formation enthalpies by 0.05 eV per atom and volumes by 1.5% on average. Its competing phases and elements may have used one too. Put on one zero, their energies agreed within 0.13 meV per atom in nine of ten, but about one magnetic run in fifty ended in another state."}, "notes": ["A learned potential took the relaxation's first steps, and DFT finished it. No distortion of lower symmetry was looked for, except any that an order of spins or orbitals brings, so the crystal may be unstable against one.", "The hull is built from a list of measured and predicted phases of these elements, in the same method. Most of those were relaxed by a learned potential and then loosely by DFT, which in a few left the potential's cell as it was.", "In our tests the cohesive energies of 22 transition metals missed by 0.4 eV per atom on average, and a compound carries its elements' errors in proportion.", "The states at the Fermi level are averaged over about 0.1 eV.", "A label such as Si1 counts that element's sites, in the structure's order.", "The formation energy is relative to ω-Zr (lower in r²SCAN than its usual form), ferromagnetic fcc Ni and diamond Si."], "caution": "Some of these results are doubtful; see the notes after them.", "values": {"formation_energy_eV_per_atom": -0.772, "energy_above_hull_meV_per_atom": 9, "cohesive_energy_eV_per_atom": 5.69, "band_gap_eV": 0.0, "states_at_fermi_level_per_eV_per_atom": 0.19, "unenhanced_sommerfeld_coefficient_mJ_per_K2_per_mol_of_atoms": 0.46, "density_g_per_cm3": 5.89, "volume_Å3_per_atom": 14.53, "magnetic_order": "none", "dimensions_of_bonding": 3, "is_polar": false, "nearest_neighbours_Å": {"Ni–Si": 2.18, "Zr–Si": 2.81}, "neighbours": {"Zr": "10 Si at 2.81 to 3.20 Å, 4 Ni at 2.94 Å and 4 Zr (2 at 3.68 and 2 at 3.70 Å)", "Ni": "5 Si (1 at 2.18, 2 at 2.27 and 2 at 2.29 Å) and 4 Zr at 2.94 Å", "Si1": "1 Ni at 2.18 Å, 2 Si at 2.31 Å and 6 Zr (4 at 2.81 and 2 at 2.89 Å)", "Si2": "4 Ni (2 at 2.27 and 2 at 2.29 Å), 4 Si at 2.66 Å and 4 Zr (2 at 3.13 and 2 at 3.20 Å) [distorted cuboctahedron]"}, "shortest_distances_of_other_pairs_Å": {"Ni–Ni": 3.7}, "lowest_mixture_of_other_formulas": [{"formula": "ZrNi2Si3", "space_group": "I4/mmm", "share_of_atoms": 0.75, "formation_energy_eV_per_atom": -0.715, "structure_is_from": "Alexandria"}, {"formula": "ZrSi", "space_group": "Cmcm", "share_of_atoms": 0.25, "formation_energy_eV_per_atom": -0.98, "structure_is_from": "the Materials Project"}], "energy_above_that_mixture_meV_per_atom": 9}, "structure": {"cell": {"a": 3.696, "b": 16.478, "c": 3.816}, "sites": [["Zr", "4c", 0, 0.0954, 0.25], ["Ni", "4c", 0, 0.3284, 0.25], ["Si", "4c", 0, 0.4605, 0.25], ["Si", "4c", 0, 0.7486, 0.25]], "relaxed_in": "r²SCAN", "before_relaxation": {"source": "a calculated one from the Alexandria database", "space_group": "Cmcm", "cell": {"a": 3.709, "b": 16.597, "c": 3.851}, "sites": [["Zr", "4c", 0, 0.095, 0.25], ["Ni", "4c", 0, 0.3285, 0.25], ["Si", "4c", 0, 0.4609, 0.25], ["Si", "4c", 0, 0.7479, 0.25]]}}, "notes_on_the_results": {"notes": ["Learned potentials relaxed some other structures of this formula and put them higher, and DFT didn't calculate them, so one may still be lower. The nearest is in space group Immm, and is estimated to lie about 35 meV per atom higher.", "The relaxed crystal is itself among the listed phases, one from Alexandria.", "No lower state came from starting with parallel spins.", "Its electrons could fill whole bands, but these overlap the next by at least 1.35 eV."]}, "run_times": {"relaxation_and_ground_state": ["The learned potential PET-OMat, first guess at the structure, which DFT may not use (8 atoms): 8 s on 4 vCPUs (AMD EPYC).", "r²SCAN single point, 5 runs (8 atoms): from 5 s (72 k-points, spin-polarised) to 17 s (320 k-points, spin-polarised, light settings) on 4 vCPUs (Intel Xeon), summing to 59 s.", "r²SCAN relaxation (8 atoms, 360 k-points, 5 steps): 22 s on 4 vCPUs (Intel Xeon Platinum 8488C).", "r²SCAN relaxation (8 atoms, 720 k-points, 4 steps): 14 s on 16 vCPUs (AMD EPYC).", "r²SCAN single point with band energies (8 atoms, 432 k-points, bands at 334 k-points): 18 s on 4 vCPUs (AMD EPYC 9R45).", "Together these used 11 vCPU-minutes."]}}